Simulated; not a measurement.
{"material": "amorphous Be₀.₈La₀.₂O₁.₁ on GaN", "family": "amorphous insulators on GaN and silicon carbide", "design": {"channel": "GaN", "host": "Be", "guest": "La", "share": 0.2, "nitrogen": 0}, "what": "one periodic stack of amorphous Be₀.₈La₀.₂O₁.₁ and GaN(0001), with two interfaces", "formula": "Be56Ga120La14H18N120O86", "method": "Quenched from the melt with the learned potential PET-MAD, and partly relaxed in r²SCAN with the channel's inner planes held. The barriers use this stack's line-up, HSE06 edges for the channel, and dielectric-dependent PBE0 edges for the vibrating glass. The channel is two mirrored halves, whose backs are capped with hydrogen and face each other across a gap.", "check_against_measurements": {"summary": "Barriers for holes were compared with 18 photoemission values from three groups, mostly of simple oxides on GaN. A change of insulator within one group's values was 0.63 eV off, against 1.03 eV for predicting no change, but among the metal oxides alone it was hardly better than predicting no change. Barriers for electrons failed the same check (1.6 eV off, no better than no change), and oxynitrides, the interface's own dipole and the other properties are unchecked.", "properties": {"barrier for holes": {"bar": "missed, with an error in a change of 0.63 eV, where 0.5 was allowed and predicting no change gives 1.03", "least_change_taken_as_resolved": "0.65 eV"}}, "failed": {"barrier for electrons": "an error in a change of 1.63 eV, against a bar of 0.50 and 1.60 for predicting no change"}}, "known_limit": "Against 12 measured cases on GaN and SiC, ten of this method's conduction edges were within about 0.8 eV, as often high as low. MgO's was about 3 eV too low, and that of an oxide of Al and Ti 1.5 eV too high. So a change in the barrier for electrons between insulators was no better than predicting none.", "caveats": ["By our own rule, a cell is partly crystallised if its cations' strongest Bragg peak is over half a perfect crystal's. Glassy ones have 0.15 to 0.4 of it, and some lie between.", "The hybrid's gaps of these glasses can miss those of real films by about 2 eV either way. Silica's is 9.9 eV against a measured 8.9 (Afanas'ev and Stesmans, 2000), and MgO's barriers on GaN are 2.3 eV for holes and 0.1 for electrons, against a measured 1.2 and 2.8 (Supardan and colleagues, 2019)."], "quench_ps": 14.4, "partly_crystallised": false, "strongest_bragg_peak_of_the_cations": 0.122, "barriers_ev": {"electrons": 2.74, "holes": 1.158}, "r2scan_gap_at_one_k_point_ev": 2.244, "largest_force_left_ev_angstrom": 0.041, "structure_from_learned_potential": {"lattice_angstrom": [[9.567, 5.524, 0.0], [-9.567, 5.524, 0.0], [0.0, 0.0, 45.9]], "sites_fractional": [["Ga", 0.9975, 0.494, 0.6094], ["Ga", 0.1721, 0.8303, 0.6102], ["Ga", 0.9943, 0.9862, 0.612], ["Ga", 0.164, 0.3306, 0.6073], ["Ga", 0.3341, 0.668, 0.6117], ["Ga", 0.3272, 0.162, 0.6141], ["Ga", 0.4933, 0.4935, 0.6082], ["Ga", 0.6592, 0.8237, 0.6156], ["Ga", 0.5151, 0.0066, 0.6118], ["Ga", 0.659, 0.3305, 0.6117], ["Ga", 0.8411, 0.6629, 0.6134], ["Ga", 0.8368, 0.1646, 0.6097], ["N", 0.1664, 0.6614, 0.5969], ["N", 0.3409, 0.0008, 0.5992], ["N", 0.1604, 0.1582, 0.5977], ["N", 0.3316, 0.5027, 0.5959], ["N", 0.5019, 0.8336, 0.5982], ["N", 0.4923, 0.3249, 0.5965], ["N", 0.6701, 0.6627, 0.5998], ["N", 0.8271, 0.9892, 0.599], ["N", 0.674, 0.1741, 0.5961], ["N", 0.8287, 0.495, 0.5978], ["N", 0.0026, 0.8266, 0.5968], ["N", 0.9986, 0.3303, 0.5949], ["Ga", 0.167, 0.6659, 0.5545], ["Ga", 0.3349, 0.0007, 0.5557], ["Ga", 0.1661, 0.1645, 0.5549], ["Ga", 0.3333, 0.5012, 0.5538], ["Ga", 0.5009, 0.8337, 0.5553], ["Ga", 0.4989, 0.3311, 0.5545], ["Ga", 0.6685, 0.6674, 0.5558], ["Ga", 0.832, 0.9978, 0.5556], ["Ga", 0.6676, 0.1682, 0.5543], ["Ga", 0.8321, 0.4993, 0.555], ["Ga", 1.0, 0.8321, 0.5546], ["Ga", 0.9993, 0.3328, 0.5534], ["N", 0.0, 0.5, 0.5407], ["N", 0.1667, 0.8333, 0.5407], ["N", 0.0, 0.0, 0.5407], ["N", 0.1667, 0.3333, 0.5407], ["N", 0.3333, 0.6667, 0.5407], ["N", 0.3333, 0.1667, 0.5407], ["N", 0.5, 0.5, 0.5407], ["N", 0.6667, 0.8333, 0.5407], ["N", 0.5, 0.0, 0.5407], ["N", 0.6667, 0.3333, 0.5407], ["N", 0.8333, 0.6667, 0.5407], ["N", 0.8333, 0.1667, 0.5407], ["Ga", 0.0, 0.5, 0.4981], ["Ga", 0.1667, 0.8333, 0.4981], ["Ga", 0.0, 0.0, 0.4981], ["Ga", 0.1667, 0.3333, 0.4981], ["Ga", 0.3333, 0.6667, 0.4981], ["Ga", 0.3333, 0.1667, 0.4981], ["Ga", 0.5, 0.5, 0.4981], ["Ga", 0.6667, 0.8333, 0.4981], ["Ga", 0.5, 0.0, 0.4981], ["Ga", 0.6667, 0.3333, 0.4981], ["Ga", 0.8333, 0.6667, 0.4981], ["Ga", 0.8333, 0.1667, 0.4981], ["N", 0.1667, 0.6667, 0.4842], ["N", 0.3333, 1.0, 0.4842], ["N", 0.1667, 0.1667, 0.4842], ["N", 0.3333, 0.5, 0.4842], ["N", 0.5, 0.8333, 0.4842], ["N", 0.5, 0.3333, 0.4842], ["N", 0.6667, 0.6667, 0.4842], ["N", 0.8333, 1.0, 0.4842], ["N", 0.6667, 0.1667, 0.4842], ["N", 0.8333, 0.5, 0.4842], ["N", 0.0, 0.8333, 0.4842], ["N", 1.0, 0.3333, 0.4842], ["Ga", 0.1667, 0.6667, 0.4415], ["Ga", 0.3333, 1.0, 0.4415], ["Ga", 0.1667, 0.1667, 0.4415], ["Ga", 0.3333, 0.5, 0.4415], ["Ga", 0.5, 0.8333, 0.4415], ["Ga", 0.5, 0.3333, 0.4415], ["Ga", 0.6667, 0.6667, 0.4415], ["Ga", 0.8333, 1.0, 0.4415], ["Ga", 0.6667, 0.1667, 0.4415], ["Ga", 0.8333, 0.5, 0.4415], ["Ga", 0.0, 0.8333, 0.4415], ["Ga", 1.0, 0.3333, 0.4415], ["N", 0.0, 0.5, 0.4276], ["N", 0.1667, 0.8333, 0.4276], ["N", 0.0, 0.0, 0.4276], ["N", 0.1667, 0.3333, 0.4276], ["N", 0.3333, 0.6667, 0.4276], ["N", 0.3333, 0.1667, 0.4276], ["N", 0.5, 0.5, 0.4276], ["N", 0.6667, 0.8333, 0.4276], ["N", 0.5, 0.0, 0.4276], ["N", 0.6667, 0.3333, 0.4276], ["N", 0.8333, 0.6667, 0.4276], ["N", 0.8333, 0.1667, 0.4276], ["Ga", 0.0, 0.5, 0.3849], ["Ga", 0.1667, 0.8333, 0.3849], ["Ga", 0.0, 0.0, 0.3849], ["Ga", 0.1667, 0.3333, 0.3849], ["Ga", 0.3333, 0.6667, 0.3849], ["Ga", 0.3333, 0.1667, 0.3849], ["Ga", 0.5, 0.5, 0.3849], ["Ga", 0.6667, 0.8333, 0.3849], ["Ga", 0.5, 0.0, 0.3849], ["Ga", 0.6667, 0.3333, 0.3849], ["Ga", 0.8333, 0.6667, 0.3849], ["Ga", 0.8333, 0.1667, 0.3849], ["N", 0.1667, 0.6667, 0.371], ["N", 0.3333, 1.0, 0.371], ["N", 0.1667, 0.1667, 0.371], ["N", 0.3333, 0.5, 0.371], ["N", 0.5, 0.8333, 0.371], ["N", 0.5, 0.3333, 0.371], ["N", 0.6667, 0.6667, 0.371], ["N", 0.8333, 1.0, 0.371], ["N", 0.6667, 0.1667, 0.371], ["N", 0.8333, 0.5, 0.371], ["N", 0.0, 0.8333, 0.371], ["N", 1.0, 0.3333, 0.371], ["H", 0.3333, 1.0, 0.3488], ["H", 0.1667, 0.1667, 0.3488], ["H", 0.3333, 0.5, 0.3488], ["H", 0.5, 0.8333, 0.3488], ["H", 0.6667, 0.6667, 0.3488], ["H", 0.6667, 0.1667, 0.3488], ["H", 0.8333, 0.5, 0.3488], ["H", 0.0, 0.8333, 0.3488], ["H", 1.0, 0.3333, 0.3488], ["Ga", 0.9959, 0.4867, 0.9997], ["Ga", 0.1673, 0.8359, 0.9966], ["Ga", 0.0031, 0.998, 0.0015], ["Ga", 0.1686, 0.3298, 0.0012], ["Ga", 0.3416, 0.6655, 0.9969], ["Ga", 0.3344, 0.1636, 0.0015], ["Ga", 0.5006, 0.4966, 0.0036], ["Ga", 0.6713, 0.824, 0.0019], ["Ga", 0.5026, 0.9995, 0.9981], ["Ga", 0.6675, 0.3315, 0.0001], ["Ga", 0.8331, 0.6609, 0.0024], ["Ga", 0.8382, 0.1594, 0.0019], ["N", 0.1672, 0.6631, 0.0093], ["N", 0.3353, 0.9952, 0.0136], ["N", 0.169, 0.1648, 0.0155], ["N", 0.3333, 0.498, 0.0142], ["N", 0.5044, 0.8328, 0.0128], ["N", 0.5016, 0.3294, 0.0148], ["N", 0.6671, 0.6586, 0.0166], ["N", 0.8346, 0.9929, 0.0153], ["N", 0.6708, 0.1657, 0.0128], ["N", 0.836, 0.4947, 0.0145], ["N", 0.0, 0.829, 0.014], ["N", 0.0018, 0.329, 0.0152], ["Ga", 0.1672, 0.6667, 0.0547], ["Ga", 0.3336, 0.9988, 0.0561], ["Ga", 0.1672, 0.1668, 0.0572], ["Ga", 0.3328, 0.5002, 0.0567], ["Ga", 0.5001, 0.8334, 0.0558], ["Ga", 0.5002, 0.3324, 0.0571], ["Ga", 0.6671, 0.6662, 0.0581], ["Ga", 0.8337, 0.999, 0.0573], ["Ga", 0.6665, 0.1661, 0.056], ["Ga", 0.8336, 0.499, 0.0569], ["Ga", 0.0009, 0.8333, 0.0565], ["Ga", 0.0003, 0.3331, 0.0572], ["N", 0.0, 0.5, 0.0705], ["N", 0.1667, 0.8333, 0.0705], ["N", 0.0, 0.0, 0.0705], ["N", 0.1667, 0.3333, 0.0705], ["N", 0.3333, 0.6667, 0.0705], ["N", 0.3333, 0.1667, 0.0705], ["N", 0.5, 0.5, 0.0705], ["N", 0.6667, 0.8333, 0.0705], ["N", 0.5, 0.0, 0.0705], ["N", 0.6667, 0.3333, 0.0705], ["N", 0.8333, 0.6667, 0.0705], ["N", 0.8333, 0.1667, 0.0705], ["Ga", 0.0, 0.5, 0.1132], ["Ga", 0.1667, 0.8333, 0.1132], ["Ga", 0.0, 0.0, 0.1132], ["Ga", 0.1667, 0.3333, 0.1132], ["Ga", 0.3333, 0.6667, 0.1132], ["Ga", 0.3333, 0.1667, 0.1132], ["Ga", 0.5, 0.5, 0.1132], ["Ga", 0.6667, 0.8333, 0.1132], ["Ga", 0.5, 0.0, 0.1132], ["Ga", 0.6667, 0.3333, 0.1132], ["Ga", 0.8333, 0.6667, 0.1132], ["Ga", 0.8333, 0.1667, 0.1132], ["N", 0.1667, 0.6667, 0.1271], ["N", 0.3333, 1.0, 0.1271], ["N", 0.1667, 0.1667, 0.1271], ["N", 0.3333, 0.5, 0.1271], ["N", 0.5, 0.8333, 0.1271], ["N", 0.5, 0.3333, 0.1271], ["N", 0.6667, 0.6667, 0.1271], ["N", 0.8333, 1.0, 0.1271], ["N", 0.6667, 0.1667, 0.1271], ["N", 0.8333, 0.5, 0.1271], ["N", 0.0, 0.8333, 0.1271], ["N", 1.0, 0.3333, 0.1271], ["Ga", 0.1667, 0.6667, 0.1697], ["Ga", 0.3333, 1.0, 0.1697], ["Ga", 0.1667, 0.1667, 0.1697], ["Ga", 0.3333, 0.5, 0.1697], ["Ga", 0.5, 0.8333, 0.1697], ["Ga", 0.5, 0.3333, 0.1697], ["Ga", 0.6667, 0.6667, 0.1697], ["Ga", 0.8333, 1.0, 0.1697], ["Ga", 0.6667, 0.1667, 0.1697], ["Ga", 0.8333, 0.5, 0.1697], ["Ga", 0.0, 0.8333, 0.1697], ["Ga", 1.0, 0.3333, 0.1697], ["N", 0.0, 0.5, 0.1837], ["N", 0.1667, 0.8333, 0.1837], ["N", 0.0, 0.0, 0.1837], ["N", 0.1667, 0.3333, 0.1837], ["N", 0.3333, 0.6667, 0.1837], ["N", 0.3333, 0.1667, 0.1837], ["N", 0.5, 0.5, 0.1837], ["N", 0.6667, 0.8333, 0.1837], ["N", 0.5, 0.0, 0.1837], ["N", 0.6667, 0.3333, 0.1837], ["N", 0.8333, 0.6667, 0.1837], ["N", 0.8333, 0.1667, 0.1837], ["Ga", 0.0, 0.5, 0.2263], ["Ga", 0.1667, 0.8333, 0.2263], ["Ga", 0.0, 0.0, 0.2263], ["Ga", 0.1667, 0.3333, 0.2263], ["Ga", 0.3333, 0.6667, 0.2263], ["Ga", 0.3333, 0.1667, 0.2263], ["Ga", 0.5, 0.5, 0.2263], ["Ga", 0.6667, 0.8333, 0.2263], ["Ga", 0.5, 0.0, 0.2263], ["Ga", 0.6667, 0.3333, 0.2263], ["Ga", 0.8333, 0.6667, 0.2263], ["Ga", 0.8333, 0.1667, 0.2263], ["N", 0.1667, 0.6667, 0.2403], ["N", 0.3333, 1.0, 0.2403], ["N", 0.1667, 0.1667, 0.2403], ["N", 0.3333, 0.5, 0.2403], ["N", 0.5, 0.8333, 0.2403], ["N", 0.5, 0.3333, 0.2403], ["N", 0.6667, 0.6667, 0.2403], ["N", 0.8333, 1.0, 0.2403], ["N", 0.6667, 0.1667, 0.2403], ["N", 0.8333, 0.5, 0.2403], ["N", 0.0, 0.8333, 0.2403], ["N", 1.0, 0.3333, 0.2403], ["H", 0.3333, 1.0, 0.2625], ["H", 0.1667, 0.1667, 0.2625], ["H", 0.3333, 0.5, 0.2625], ["H", 0.5, 0.8333, 0.2625], ["H", 0.6667, 0.6667, 0.2625], ["H", 0.6667, 0.1667, 0.2625], ["H", 0.8333, 0.5, 0.2625], ["H", 0.0, 0.8333, 0.2625], ["H", 1.0, 0.3333, 0.2625], ["Be", 0.994, 0.7955, 0.8004], ["La", 0.0148, 0.5917, 0.7375], ["O", 0.5158, 0.0116, 0.9579], ["O", 0.2435, 0.5287, 0.8643], ["La", 0.7758, 0.7586, 0.6912], ["O", 0.5472, 0.4565, 0.7948], ["Be", 0.5751, 0.6542, 0.8927], ["O", 0.0252, 0.9602, 0.8048], ["O", 0.5281, 0.1629, 0.7396], ["Be", 0.9361, 0.5511, 0.83], ["O", 0.2653, 0.9379, 0.7343], ["O", 0.3326, 0.1688, 0.9615], ["O", 0.456, 0.6823, 0.7067], ["O", 0.9927, 0.5417, 0.8629], ["O", 0.1546, 0.3469, 0.6472], ["Be", 0.714, 0.5375, 0.8014], ["Be", 0.6921, 0.3597, 0.8539], ["Be", 0.9681, 0.7854, 0.8536], ["O", 0.0668, 0.2069, 0.9134], ["O", 0.0582, 0.8532, 0.6977], ["Be", 0.7411, 0.1251, 0.6653], ["Be", 0.1611, 0.1548, 0.8941], ["La", 0.2176, 0.7293, 0.853], ["Be", 0.2485, 0.5151, 0.8971], ["O", 0.9199, 0.5598, 0.9203], ["O", 0.1451, 0.3139, 0.9617], ["O", 0.5247, 0.2396, 0.853], ["La", 0.6538, 0.4074, 0.7286], ["Be", 0.781, 0.2007, 0.7636], ["Be", 0.7023, 0.9206, 0.7781], ["Be", 0.7242, 0.1892, 0.8877], ["O", 0.8717, 0.985, 0.7125], ["La", 0.4886, 0.1881, 0.7966], ["Be", 0.407, 0.3902, 0.8982], ["Be", 0.5671, 0.0862, 0.7124], ["O", 0.5141, 0.5045, 0.9618], ["Be", 0.8197, 0.4024, 0.7959], ["Be", 0.8881, 0.5302, 0.887], ["O", 0.3861, 0.6591, 0.9586], ["O", 0.0121, 0.3232, 0.694], ["O", 0.7212, 0.1997, 0.6927], ["O", 0.0918, 0.0513, 0.8655], ["O", 0.0573, 0.8063, 0.8813], ["La", 0.0792, 0.1349, 0.6818], ["O", 0.4417, 0.4496, 0.6465], ["O", 0.0189, 0.7675, 0.768], ["Be", 0.3632, 0.1078, 0.7352], ["O", 0.3217, 0.0177, 0.8717], ["O", 0.8692, 0.1464, 0.9624], ["O", 0.7663, 0.4613, 0.8243], ["Be", 0.5397, 0.3849, 0.9487], ["O", 0.2927, 0.4194, 0.6937], ["O", 0.2878, 0.1499, 0.6533], ["O", 0.8815, 0.1797, 0.6497], ["O", 0.4381, 0.4321, 0.7397], ["Be", 0.8158, 0.492, 0.949], ["Be", 0.0356, 0.8216, 0.663], ["O", 0.2184, 0.7275, 0.6999], ["O", 0.4903, 0.9911, 0.8346], ["Be", 0.2993, 0.662, 0.7207], ["O", 0.0206, 0.7254, 0.8278], ["Be", 0.6296, 0.4933, 0.8962], ["Be", 0.9034, 0.5288, 0.667], ["O", 0.8396, 0.9554, 0.9119], ["O", 0.3537, 0.7574, 0.7499], ["O", 0.6021, 0.9614, 0.7196], ["Be", 0.166, 0.9691, 0.8819], ["Be", 0.9024, 0.1124, 0.9022], ["O", 0.9874, 0.4658, 0.8069], ["O", 0.8076, 0.627, 0.9622], ["Be", 0.358, 0.179, 0.8574], ["O", 0.794, 0.6699, 0.7344], ["Be", 0.1954, 0.8558, 0.7064], ["Be", 0.8439, 0.853, 0.815], ["O", 0.1162, 0.2534, 0.8182], ["O", 0.579, 0.5068, 0.6922], ["O", 0.1202, 0.4756, 0.9168], ["Be", 0.4867, 0.0793, 0.8609], ["Be", 0.303, 0.4198, 0.6611], ["Be", 0.4007, 0.5399, 0.9467], ["O", 0.6137, 0.3286, 0.6526], ["La", 0.6247, 0.9055, 0.932], ["La", 0.1021, 0.3621, 0.7745], ["O", 0.3534, 0.5249, 0.785], ["O", 0.9815, 0.4676, 0.6494], ["Be", 0.4204, 0.8956, 0.8086], ["Be", 0.4185, 0.698, 0.781], ["Be", 0.1337, 0.1104, 0.8237], ["Be", 0.0126, 0.5015, 0.9305], ["O", 0.8771, 0.0895, 0.8667], ["O", 0.1647, 0.8073, 0.6504], ["Be", 0.4418, 0.5106, 0.7088], ["Be", 0.2355, 0.7334, 0.6663], ["O", 0.3884, 0.7465, 0.8129], ["Be", 0.4777, 0.7292, 0.6718], ["Be", 0.1564, 0.3878, 0.7124], ["La", 0.9385, 0.8191, 0.9258], ["Be", 0.5158, 0.813, 0.735], ["O", 0.5757, 0.7902, 0.765], ["La", 0.3674, 0.4262, 0.8334], ["O", 0.1574, 0.8816, 0.9585], ["O", 0.304, 0.1683, 0.7619], ["O", 0.514, 0.3598, 0.9163], ["Be", 0.2999, 0.2715, 0.7364], ["Be", 0.009, 0.3424, 0.66], ["Be", 0.8435, 0.671, 0.7661], ["O", 0.7282, 0.242, 0.7902], ["Be", 0.5467, 0.4224, 0.6637], ["O", 0.7, 0.7914, 0.9636], ["Be", 0.4594, 0.4853, 0.7716], ["O", 0.143, 0.2535, 0.7353], ["Be", 0.3301, 0.8814, 0.7566], ["O", 0.1788, 0.0391, 0.9149], ["O", 0.6027, 0.0647, 0.6481], ["O", 0.3067, 0.2641, 0.8795], ["Be", 0.8629, 0.2599, 0.9447], ["O", 0.5164, 0.5155, 0.8758], ["O", 0.8576, 0.835, 0.8507], ["O", 0.1793, 0.514, 0.7327], ["O", 0.7897, 0.0627, 0.7605], ["O", 0.0353, 0.0304, 0.9615], ["O", 0.6742, 0.642, 0.9161], ["O", 0.883, 0.6557, 0.6544], ["O", 0.3629, 0.9494, 0.786], ["O", 0.7371, 0.474, 0.8797], ["Be", 0.8733, 0.3191, 0.707], ["Be", 0.9338, 0.9855, 0.864], ["Be", 0.3523, 0.1342, 0.6816], ["O", 0.7991, 0.5044, 0.7717], ["O", 0.3411, 0.6926, 0.6529], ["O", 0.9803, 0.9308, 0.6512], ["La", 0.0714, 0.9897, 0.7512], ["O", 0.7476, 0.9147, 0.8091], ["Be", 0.7602, 0.0112, 0.7279], ["O", 0.9254, 0.4195, 0.9594], ["O", 0.6203, 0.7858, 0.6556], ["O", 0.8803, 0.3254, 0.7426], ["Be", 0.6713, 0.6448, 0.9512], ["La", 0.4296, 0.1065, 0.9227], ["O", 0.7703, 0.2703, 0.8598], ["Be", 0.0224, 0.1596, 0.9509], ["O", 0.5337, 0.7648, 0.8897], ["O", 0.3286, 0.4582, 0.9175], ["Be", 0.161, 0.3605, 0.9293], ["La", 0.6454, 0.9186, 0.8506], ["O", 0.6603, 0.3585, 0.9594], ["O", 0.8241, 0.208, 0.9132], ["La", 0.9955, 0.3296, 0.8518], ["Be", 0.5858, 0.1791, 0.6673], ["O", 0.4594, 0.0905, 0.6873], ["O", 0.8096, 0.71, 0.798], ["O", 0.2984, 0.1778, 0.8259], ["O", 0.5745, 0.0613, 0.8893], ["O", 0.8695, 0.4762, 0.6989], ["Be", 0.1803, 0.0374, 0.951], ["O", 0.2968, 0.1679, 0.7096]]}, "structure_after_r2scan": {"lattice_angstrom": [[9.567, 5.524, 0.0], [-9.567, 5.524, 0.0], [0.0, 0.0, 45.9]], "sites_fractional": [["Ga", 0.9965, 0.4975, 0.6093], ["Ga", 0.1708, 0.8342, 0.6101], ["Ga", 0.994, 0.9903, 0.6118], ["Ga", 0.1632, 0.3342, 0.6074], ["Ga", 0.3333, 0.6723, 0.6116], ["Ga", 0.3259, 0.1657, 0.6139], ["Ga", 0.4917, 0.4966, 0.6081], ["Ga", 0.6582, 0.8272, 0.6153], ["Ga", 0.5143, 0.0108, 0.612], ["Ga", 0.6584, 0.3347, 0.6115], ["Ga", 0.8396, 0.6664, 0.613], ["Ga", 0.8359, 0.1678, 0.6099], ["N", 0.1655, 0.6651, 0.5968], ["N", 0.3401, 0.0044, 0.5991], ["N", 0.1595, 0.162, 0.5975], ["N", 0.3304, 0.5062, 0.5958], ["N", 0.5014, 0.8375, 0.598], ["N", 0.4913, 0.3284, 0.5964], ["N", 0.6685, 0.6655, 0.5996], ["N", 0.8266, 0.9928, 0.5989], ["N", 0.6737, 0.1775, 0.596], ["N", 0.8282, 0.4986, 0.5974], ["N", 0.0017, 0.8304, 0.5966], ["N", 0.9977, 0.3335, 0.5949], ["Ga", 0.167, 0.6664, 0.5546], ["Ga", 0.3353, 0.0016, 0.5557], ["Ga", 0.166, 0.1651, 0.555], ["Ga", 0.3329, 0.5016, 0.5539], ["Ga", 0.5009, 0.8343, 0.5554], ["Ga", 0.4987, 0.3315, 0.5545], ["Ga", 0.6683, 0.6678, 0.5558], ["Ga", 0.832, 0.9983, 0.5557], ["Ga", 0.6677, 0.1686, 0.5544], ["Ga", 0.8319, 0.4997, 0.5549], ["Ga", 0.9999, 0.8327, 0.5546], ["Ga", 0.9991, 0.3332, 0.5535], ["N", 0.0, 0.5, 0.5407], ["N", 0.1667, 0.8333, 0.5407], ["N", 0.0, 0.0, 0.5407], ["N", 0.1667, 0.3333, 0.5407], ["N", 0.3333, 0.6667, 0.5407], ["N", 0.3333, 0.1667, 0.5407], ["N", 0.5, 0.5, 0.5407], ["N", 0.6667, 0.8333, 0.5407], ["N", 0.5, 0.0, 0.5407], ["N", 0.6667, 0.3333, 0.5407], ["N", 0.8333, 0.6667, 0.5407], ["N", 0.8333, 0.1667, 0.5407], ["Ga", 0.0, 0.5, 0.4981], ["Ga", 0.1667, 0.8333, 0.4981], ["Ga", 0.0, 0.0, 0.4981], ["Ga", 0.1667, 0.3333, 0.4981], ["Ga", 0.3333, 0.6667, 0.4981], ["Ga", 0.3333, 0.1667, 0.4981], ["Ga", 0.5, 0.5, 0.4981], ["Ga", 0.6667, 0.8333, 0.4981], ["Ga", 0.5, 0.0, 0.4981], ["Ga", 0.6667, 0.3333, 0.4981], ["Ga", 0.8333, 0.6667, 0.4981], ["Ga", 0.8333, 0.1667, 0.4981], ["N", 0.1667, 0.6667, 0.4842], ["N", 0.3333, 1.0, 0.4842], ["N", 0.1667, 0.1667, 0.4842], ["N", 0.3333, 0.5, 0.4842], ["N", 0.5, 0.8333, 0.4842], ["N", 0.5, 0.3333, 0.4842], ["N", 0.6667, 0.6667, 0.4842], ["N", 0.8333, 1.0, 0.4842], ["N", 0.6667, 0.1667, 0.4842], ["N", 0.8333, 0.5, 0.4842], ["N", 0.0, 0.8333, 0.4842], ["N", 1.0, 0.3333, 0.4842], ["Ga", 0.1667, 0.6667, 0.4415], ["Ga", 0.3333, 1.0, 0.4415], ["Ga", 0.1667, 0.1667, 0.4415], ["Ga", 0.3333, 0.5, 0.4415], ["Ga", 0.5, 0.8333, 0.4415], ["Ga", 0.5, 0.3333, 0.4415], ["Ga", 0.6667, 0.6667, 0.4415], ["Ga", 0.8333, 1.0, 0.4415], ["Ga", 0.6667, 0.1667, 0.4415], ["Ga", 0.8333, 0.5, 0.4415], ["Ga", 0.0, 0.8333, 0.4415], ["Ga", 1.0, 0.3333, 0.4415], ["N", 0.0, 0.5, 0.4276], ["N", 0.1667, 0.8333, 0.4276], ["N", 0.0, 0.0, 0.4276], ["N", 0.1667, 0.3333, 0.4276], ["N", 0.3333, 0.6667, 0.4276], ["N", 0.3333, 0.1667, 0.4276], ["N", 0.5, 0.5, 0.4276], ["N", 0.6667, 0.8333, 0.4276], ["N", 0.5, 0.0, 0.4276], ["N", 0.6667, 0.3333, 0.4276], ["N", 0.8333, 0.6667, 0.4276], ["N", 0.8333, 0.1667, 0.4276], ["Ga", 0.0, 0.5, 0.3849], ["Ga", 0.1667, 0.8333, 0.3849], ["Ga", 0.0, 0.0, 0.3849], ["Ga", 0.1667, 0.3333, 0.3849], ["Ga", 0.3333, 0.6667, 0.3849], ["Ga", 0.3333, 0.1667, 0.3849], ["Ga", 0.5, 0.5, 0.3849], ["Ga", 0.6667, 0.8333, 0.3849], ["Ga", 0.5, 0.0, 0.3849], ["Ga", 0.6667, 0.3333, 0.3849], ["Ga", 0.8333, 0.6667, 0.3849], ["Ga", 0.8333, 0.1667, 0.3849], ["N", 0.1667, 0.6667, 0.371], ["N", 0.3333, 1.0, 0.371], ["N", 0.1667, 0.1667, 0.371], ["N", 0.3333, 0.5, 0.371], ["N", 0.5, 0.8333, 0.371], ["N", 0.5, 0.3333, 0.371], ["N", 0.6667, 0.6667, 0.371], ["N", 0.8333, 1.0, 0.371], ["N", 0.6667, 0.1667, 0.371], ["N", 0.8333, 0.5, 0.371], ["N", 0.0, 0.8333, 0.371], ["N", 1.0, 0.3333, 0.371], ["H", 0.3333, 1.0, 0.3488], ["H", 0.1667, 0.1667, 0.3488], ["H", 0.3333, 0.5, 0.3488], ["H", 0.5, 0.8333, 0.3488], ["H", 0.6667, 0.6667, 0.3488], ["H", 0.6667, 0.1667, 0.3488], ["H", 0.8333, 0.5, 0.3488], ["H", 0.0, 0.8333, 0.3488], ["H", 1.0, 0.3333, 0.3488], ["Ga", 0.9951, 0.49, 0.9997], ["Ga", 0.1678, 0.8411, 0.9962], ["Ga", 0.0029, 0.0025, 0.0013], ["Ga", 0.1684, 0.3338, 0.0012], ["Ga", 0.3412, 0.6697, 0.9969], ["Ga", 0.3343, 0.1676, 0.0013], ["Ga", 0.5001, 0.5006, 0.0034], ["Ga", 0.6712, 0.8284, 0.0016], ["Ga", 0.5021, 0.0023, 0.9975], ["Ga", 0.6661, 0.3344, 0.9996], ["Ga", 0.8323, 0.6639, 0.0024], ["Ga", 0.838, 0.1632, 0.0019], ["N", 0.1664, 0.6666, 0.0092], ["N", 0.3359, 0.9994, 0.0135], ["N", 0.1689, 0.1684, 0.0155], ["N", 0.3334, 0.5018, 0.0143], ["N", 0.5047, 0.8365, 0.0129], ["N", 0.5016, 0.3336, 0.0147], ["N", 0.6669, 0.6628, 0.0164], ["N", 0.8348, 0.9968, 0.0152], ["N", 0.6702, 0.1689, 0.0126], ["N", 0.8347, 0.4974, 0.0144], ["N", 0.9997, 0.8328, 0.0137], ["N", 0.0016, 0.3325, 0.0153], ["Ga", 0.167, 0.6674, 0.0547], ["Ga", 0.3337, 0.9993, 0.0559], ["Ga", 0.1671, 0.1671, 0.0572], ["Ga", 0.3327, 0.5005, 0.0567], ["Ga", 0.5003, 0.8342, 0.0557], ["Ga", 0.5002, 0.3329, 0.057], ["Ga", 0.6669, 0.6666, 0.0579], ["Ga", 0.8337, 0.9994, 0.0572], ["Ga", 0.6664, 0.1666, 0.0559], ["Ga", 0.8334, 0.4992, 0.0568], ["Ga", 0.0007, 0.8337, 0.0563], ["Ga", 0.0004, 0.3336, 0.0572], ["N", 0.0, 0.5, 0.0705], ["N", 0.1667, 0.8333, 0.0705], ["N", 0.0, 0.0, 0.0705], ["N", 0.1667, 0.3333, 0.0705], ["N", 0.3333, 0.6667, 0.0705], ["N", 0.3333, 0.1667, 0.0705], ["N", 0.5, 0.5, 0.0705], ["N", 0.6667, 0.8333, 0.0705], ["N", 0.5, 0.0, 0.0705], ["N", 0.6667, 0.3333, 0.0705], ["N", 0.8333, 0.6667, 0.0705], ["N", 0.8333, 0.1667, 0.0705], ["Ga", 0.0, 0.5, 0.1132], ["Ga", 0.1667, 0.8333, 0.1132], ["Ga", 0.0, 0.0, 0.1132], ["Ga", 0.1667, 0.3333, 0.1132], ["Ga", 0.3333, 0.6667, 0.1132], ["Ga", 0.3333, 0.1667, 0.1132], ["Ga", 0.5, 0.5, 0.1132], ["Ga", 0.6667, 0.8333, 0.1132], ["Ga", 0.5, 0.0, 0.1132], ["Ga", 0.6667, 0.3333, 0.1132], ["Ga", 0.8333, 0.6667, 0.1132], ["Ga", 0.8333, 0.1667, 0.1132], ["N", 0.1667, 0.6667, 0.1271], ["N", 0.3333, 1.0, 0.1271], ["N", 0.1667, 0.1667, 0.1271], ["N", 0.3333, 0.5, 0.1271], ["N", 0.5, 0.8333, 0.1271], ["N", 0.5, 0.3333, 0.1271], ["N", 0.6667, 0.6667, 0.1271], ["N", 0.8333, 1.0, 0.1271], ["N", 0.6667, 0.1667, 0.1271], ["N", 0.8333, 0.5, 0.1271], ["N", 0.0, 0.8333, 0.1271], ["N", 1.0, 0.3333, 0.1271], ["Ga", 0.1667, 0.6667, 0.1697], ["Ga", 0.3333, 1.0, 0.1697], ["Ga", 0.1667, 0.1667, 0.1697], ["Ga", 0.3333, 0.5, 0.1697], ["Ga", 0.5, 0.8333, 0.1697], ["Ga", 0.5, 0.3333, 0.1697], ["Ga", 0.6667, 0.6667, 0.1697], ["Ga", 0.8333, 1.0, 0.1697], ["Ga", 0.6667, 0.1667, 0.1697], ["Ga", 0.8333, 0.5, 0.1697], ["Ga", 0.0, 0.8333, 0.1697], ["Ga", 1.0, 0.3333, 0.1697], ["N", 0.0, 0.5, 0.1837], ["N", 0.1667, 0.8333, 0.1837], ["N", 0.0, 0.0, 0.1837], ["N", 0.1667, 0.3333, 0.1837], ["N", 0.3333, 0.6667, 0.1837], ["N", 0.3333, 0.1667, 0.1837], ["N", 0.5, 0.5, 0.1837], ["N", 0.6667, 0.8333, 0.1837], ["N", 0.5, 0.0, 0.1837], ["N", 0.6667, 0.3333, 0.1837], ["N", 0.8333, 0.6667, 0.1837], ["N", 0.8333, 0.1667, 0.1837], ["Ga", 0.0, 0.5, 0.2263], ["Ga", 0.1667, 0.8333, 0.2263], ["Ga", 0.0, 0.0, 0.2263], ["Ga", 0.1667, 0.3333, 0.2263], ["Ga", 0.3333, 0.6667, 0.2263], ["Ga", 0.3333, 0.1667, 0.2263], ["Ga", 0.5, 0.5, 0.2263], ["Ga", 0.6667, 0.8333, 0.2263], ["Ga", 0.5, 0.0, 0.2263], ["Ga", 0.6667, 0.3333, 0.2263], ["Ga", 0.8333, 0.6667, 0.2263], ["Ga", 0.8333, 0.1667, 0.2263], ["N", 0.1667, 0.6667, 0.2403], ["N", 0.3333, 1.0, 0.2403], ["N", 0.1667, 0.1667, 0.2403], ["N", 0.3333, 0.5, 0.2403], ["N", 0.5, 0.8333, 0.2403], ["N", 0.5, 0.3333, 0.2403], ["N", 0.6667, 0.6667, 0.2403], ["N", 0.8333, 1.0, 0.2403], ["N", 0.6667, 0.1667, 0.2403], ["N", 0.8333, 0.5, 0.2403], ["N", 0.0, 0.8333, 0.2403], ["N", 1.0, 0.3333, 0.2403], ["H", 0.3333, 1.0, 0.2625], ["H", 0.1667, 0.1667, 0.2625], ["H", 0.3333, 0.5, 0.2625], ["H", 0.5, 0.8333, 0.2625], ["H", 0.6667, 0.6667, 0.2625], ["H", 0.6667, 0.1667, 0.2625], ["H", 0.8333, 0.5, 0.2625], ["H", 0.0, 0.8333, 0.2625], ["H", 1.0, 0.3333, 0.2625], ["Be", 0.9869, 0.8074, 0.8008], ["La", 0.0124, 0.6083, 0.7366], ["O", 0.5144, 0.0149, 0.9574], ["O", 0.2435, 0.5461, 0.8643], ["La", 0.7752, 0.7681, 0.6908], ["O", 0.5427, 0.4691, 0.7946], ["Be", 0.5796, 0.6698, 0.8923], ["O", 0.0197, 0.9715, 0.8058], ["O", 0.5255, 0.1734, 0.7395], ["Be", 0.9303, 0.5627, 0.8303], ["O", 0.2618, 0.9502, 0.7337], ["O", 0.3322, 0.1791, 0.9615], ["O", 0.4535, 0.6927, 0.7063], ["O", 0.9888, 0.5544, 0.8629], ["O", 0.1521, 0.3538, 0.6471], ["Be", 0.7096, 0.5506, 0.8014], ["Be", 0.6875, 0.3731, 0.8541], ["Be", 0.9585, 0.7966, 0.8538], ["O", 0.0644, 0.2201, 0.9137], ["O", 0.0535, 0.858, 0.6974], ["Be", 0.7387, 0.1331, 0.6656], ["Be", 0.1564, 0.1668, 0.8942], ["La", 0.2129, 0.7432, 0.8519], ["Be", 0.2465, 0.5286, 0.897], ["O", 0.9135, 0.5632, 0.9203], ["O", 0.1456, 0.3239, 0.9618], ["O", 0.5199, 0.2531, 0.8533], ["La", 0.6503, 0.4189, 0.7292], ["Be", 0.7766, 0.2142, 0.7629], ["Be", 0.7, 0.935, 0.7772], ["Be", 0.7215, 0.1959, 0.8875], ["O", 0.8669, 0.9962, 0.7116], ["La", 0.483, 0.1994, 0.7969], ["Be", 0.4031, 0.4027, 0.8979], ["Be", 0.5642, 0.0979, 0.7123], ["O", 0.5123, 0.5123, 0.9617], ["Be", 0.8152, 0.415, 0.7959], ["Be", 0.8824, 0.5375, 0.8869], ["O", 0.3847, 0.667, 0.9586], ["O", 0.0093, 0.3332, 0.6939], ["O", 0.7198, 0.2112, 0.6924], ["O", 0.0815, 0.0626, 0.8658], ["O", 0.0521, 0.8194, 0.8812], ["La", 0.0751, 0.1439, 0.6823], ["O", 0.4394, 0.4566, 0.6463], ["O", 0.0152, 0.7805, 0.7684], ["Be", 0.3616, 0.1205, 0.7348], ["O", 0.317, 0.0312, 0.872], ["O", 0.8693, 0.1525, 0.9623], ["O", 0.7605, 0.4731, 0.8243], ["Be", 0.5326, 0.3895, 0.9485], ["O", 0.2896, 0.4298, 0.6935], ["O", 0.285, 0.1574, 0.6529], ["O", 0.8791, 0.1858, 0.6498], ["O", 0.4348, 0.4452, 0.7396], ["Be", 0.8092, 0.4962, 0.9489], ["Be", 0.0344, 0.8304, 0.6628], ["O", 0.2192, 0.7407, 0.6995], ["O", 0.4819, 0.0059, 0.834], ["Be", 0.297, 0.6734, 0.7203], ["O", 0.0118, 0.7363, 0.8281], ["Be", 0.6258, 0.505, 0.8962], ["Be", 0.8988, 0.5357, 0.6663], ["O", 0.8566, 0.9661, 0.9074], ["O", 0.3507, 0.7701, 0.7493], ["O", 0.5973, 0.9717, 0.7186], ["Be", 0.1602, 0.9825, 0.8817], ["Be", 0.903, 0.1283, 0.9017], ["O", 0.9824, 0.4783, 0.8073], ["O", 0.8036, 0.631, 0.9623], ["Be", 0.3533, 0.1922, 0.8576], ["O", 0.791, 0.6811, 0.7343], ["Be", 0.1932, 0.8668, 0.7059], ["Be", 0.842, 0.869, 0.8157], ["O", 0.1124, 0.2684, 0.8187], ["O", 0.5763, 0.5157, 0.692], ["O", 0.1176, 0.4862, 0.9169], ["Be", 0.4821, 0.0929, 0.8608], ["Be", 0.3005, 0.427, 0.661], ["Be", 0.3991, 0.5486, 0.9466], ["O", 0.6139, 0.3388, 0.6522], ["La", 0.6327, 0.9203, 0.931], ["La", 0.0955, 0.3741, 0.7742], ["O", 0.3498, 0.5394, 0.7848], ["O", 0.9771, 0.4731, 0.6491], ["Be", 0.4154, 0.9095, 0.8081], ["Be", 0.4172, 0.7119, 0.7805], ["Be", 0.1241, 0.1199, 0.8267], ["Be", 0.0078, 0.5076, 0.9307], ["O", 0.8666, 0.104, 0.867], ["O", 0.1623, 0.8148, 0.6501], ["Be", 0.4391, 0.522, 0.7087], ["Be", 0.235, 0.7432, 0.666], ["O", 0.3898, 0.763, 0.8124], ["Be", 0.4758, 0.7379, 0.6716], ["Be", 0.1535, 0.3996, 0.7123], ["La", 0.942, 0.8236, 0.9262], ["Be", 0.5126, 0.8253, 0.7346], ["O", 0.5733, 0.8033, 0.7645], ["La", 0.3651, 0.4392, 0.8329], ["O", 0.1588, 0.8917, 0.9583], ["O", 0.3038, 0.1816, 0.7615], ["O", 0.5095, 0.3694, 0.9159], ["Be", 0.298, 0.2847, 0.7361], ["Be", 0.0063, 0.3499, 0.6599], ["Be", 0.8397, 0.6836, 0.7661], ["O", 0.7242, 0.2548, 0.7898], ["Be", 0.5458, 0.4318, 0.6636], ["O", 0.7007, 0.8017, 0.963], ["Be", 0.4553, 0.4992, 0.7714], ["O", 0.1404, 0.2646, 0.7356], ["Be", 0.3274, 0.894, 0.7558], ["O", 0.1764, 0.0512, 0.915], ["O", 0.6002, 0.073, 0.6482], ["O", 0.3005, 0.2771, 0.8794], ["Be", 0.8592, 0.2656, 0.9452], ["O", 0.5137, 0.5292, 0.876], ["O", 0.847, 0.8449, 0.8515], ["O", 0.176, 0.5261, 0.7322], ["O", 0.7846, 0.0763, 0.7594], ["O", 0.035, 0.0394, 0.9614], ["O", 0.6738, 0.6535, 0.9163], ["O", 0.8799, 0.6624, 0.6537], ["O", 0.357, 0.9609, 0.7853], ["O", 0.734, 0.4901, 0.8794], ["Be", 0.8706, 0.3322, 0.7067], ["Be", 0.9152, 0.9866, 0.8705], ["Be", 0.3503, 0.1461, 0.6813], ["O", 0.7961, 0.5179, 0.7718], ["O", 0.3397, 0.7016, 0.6525], ["O", 0.9805, 0.9395, 0.6511], ["La", 0.0728, 0.0045, 0.7527], ["O", 0.7488, 0.9328, 0.808], ["Be", 0.7559, 0.0236, 0.727], ["O", 0.9219, 0.4242, 0.9595], ["O", 0.6181, 0.792, 0.6552], ["O", 0.8761, 0.3395, 0.7421], ["Be", 0.6697, 0.653, 0.9511], ["La", 0.4277, 0.1152, 0.9222], ["O", 0.767, 0.2866, 0.861], ["Be", 0.0243, 0.1703, 0.9508], ["O", 0.5435, 0.7843, 0.8898], ["O", 0.3262, 0.4705, 0.9174], ["Be", 0.1601, 0.3731, 0.9294], ["La", 0.6389, 0.9321, 0.8484], ["O", 0.6545, 0.3623, 0.9589], ["O", 0.8162, 0.2099, 0.9141], ["La", 0.9921, 0.3416, 0.8516], ["Be", 0.5854, 0.1902, 0.6672], ["O", 0.4585, 0.1043, 0.6871], ["O", 0.8044, 0.7234, 0.7979], ["O", 0.291, 0.1887, 0.8265], ["O", 0.5693, 0.0713, 0.8887], ["O", 0.8668, 0.4873, 0.6984], ["Be", 0.1799, 0.0484, 0.9507], ["O", 0.2965, 0.1818, 0.7093]]}, "definitions": "The barrier for holes is the channel's valence edge less the insulator's, and that for electrons is the insulator's conduction edge less the channel's. By our own rule, the glass's valence edge passes over one filled level for every 20 anions, which in oxides usually puts it 0.2 to 0.7 eV under the highest, and with nitrogen can put it further. Its conduction edge passes over up to as many empty levels that are spread over fewer than ten atoms.", "run_times": ["r²SCAN and HSE06 on the channel's crystal (4 atoms): 11 s on 16 vCPUs (Intel Xeon).", "melt, quench and vibrations of the glass with PET-MAD, 6 runs (126 atoms): 3,064 to 4,142 s each on 4 vCPUs (AMD EPYC).", "r²SCAN relaxation of the glass in the DFT code, 6 runs (126 atoms): 111 to 193 s each on 16 vCPUs (AMD EPYC, Intel Xeon).", "levels of the glass in the DFT code, once with HSE06 and twice with dielectric-dependent PBE0, 6 runs (126 atoms): 184 to 277 s each on 16 vCPUs (AMD EPYC, Intel Xeon).", "melt and quench of the insulator on the channel with PET-MAD, 10 runs (324 atoms): 1,222 to 2,664 s each on 16 vCPUs (AMD EPYC, Intel Xeon).", "r²SCAN relaxation of the stack in the DFT code, 10 runs (414 atoms): 381 to 1,903 s each on 16 vCPUs (Intel Xeon)."]}